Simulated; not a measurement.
{"material": "amorphous SiO₂/largely crystalline HfO₂ with an oxide layer of 75% Ti and 25% Li", "family": "dipole layers between amorphous silica and largely crystalline hafnia", "design": {"dopant": "Li", "codopant": "Ti", "share": 75}, "added_cations_1e14_per_cm2": {"Li": 1.81, "Ti": 5.44}, "method": "Learned potentials made this structure. NEP89 quenched the two films, and PET-MAD relaxed them, and then, with every mass set to 25 u, melted the middle of the stack at 5000 K, held it at 3200 K for 4.5 ps, cooled it to 1400 K in 9 ps and then to 100 K, and relaxed it. r²SCAN at 500 eV (PAW, Γ point, dipole correction) then relaxed it for up to 12 steps, towards 0.12 eV/Å. Atoms tagged 0 stayed where the potentials put them, and those tagged 2 moved as one body. The undoped stacks' and crystalline oxides' values were calculated beforehand in the DFT code, with the same PAW files. A threshold shift is the vacuum step of a blank, which is the same stack with a layer of HfO₂, less this stack's.", "check_against_measurements": "This method missed its check: for six elements, differences between mean shifts were 0.32 V off, where 0.25 was allowed and predicting no change gives 0.44. That supports a large change's direction, and not its size. The other quantities are unchecked. No measured shift was compared for Li. Measured with Ti alone, in other stacks: about +0.25 V for 1 nm of its oxide (Maeng et al., Applied Physics Letters 96, 082905, 2010).", "limits": "There is no silicon channel, gate metal or fixed charge, and the layer was put at the interface by hand. The potentials have no explicit long-range electrostatics. PET-MAD's energies favour large dipoles more than r²SCAN's do, so it probably exaggerates differences between layers. The slab's free faces can set its gap. The melt's height is fixed by an assumed volume for each oxide, which the added thickness mostly repeats.", "note": "This is one small glass. Its step scatters from glass to glass by 0.6 to 1.2 V, depending on the layer, so only the mean of many is a prediction. A state's shares are as the DFT code divides it among the atoms, and another division would give other shares.", "zero_of_the_shifts": "The blank only adds HfO₂ to HfO₂, which should shift nothing, yet its vacuum step lies 0.26 ± 0.05 V from that of the stack with no layer, for an unknown cause. So the zero of these shifts is unsure by about that much, and those from the blank were mostly more negative than the measured ones.", "threshold_shift_of_all_cells_V": {"mean": -0.454, "standard_error": 0.077, "cells": 128, "mean_from_the_stack_with_no_layer": -0.189}, "r2SCAN": {"vacuum_step_hafnia_less_silica_eV": -0.412, "slab_gap_eV": 2.923, "highest_filled_state_shares": {"O": 0.95, "Si": 0.01, "Hf": 0.04, "Ti": 0.0, "Li": 0.0}, "lowest_empty_state_shares": {"O": 0.24, "Si": 0.0, "Hf": 0.03, "Ti": 0.73, "Li": 0.0}, "threshold_shift_V": -0.042, "largest_force_left_eV_per_angstrom": 0.132, "dopants": {"Li": {"effective_coordination_number": 3.58, "oxygen_bond_angstrom": 2.029, "share_of_its_oxygens_on_Si": 0.62, "share_of_its_oxygens_on_Hf": 0.5}, "Ti": {"effective_coordination_number": 4.97, "oxygen_bond_angstrom": 1.919, "share_of_its_oxygens_on_Si": 0.46, "share_of_its_oxygens_on_Hf": 0.62}}, "Si_O_Si_bridges": 39, "oxygens_on_one_Si": 18, "O_O_bonds": 0}, "structure_from_the_learned_potentials": {"cell_angstrom": [10.5, 10.5, 29.0], "elements": "O O Si Si Si O O O Si O O Si O O Si O Si O Si Si O O O O O Si O Si O O O O Si O Si Si O O Si O O O O Si O O O O O O Si O O Si O O O O O O Si O Si O Si Si O O O Si Si O O O O O O O Hf O O Hf O Hf O Hf Hf O Hf O Hf Hf O O Hf O O O Hf O O O O O O Hf O O Hf O O Hf O O Hf O Hf O Hf O Hf Hf Hf O Hf O Hf O O O Hf O O O O O O O O O Hf O O Hf O O Ti O O O Ti O Ti O O O O Ti O Ti O Li Ti O Li", "tags": "111000111001100110111010000111100000001000100111101011110011111010111000221111211121221112211211222122211221112111112111122122111212121122111112111111111111111111111", "positions_angstrom": [[4.999, 9.912, 11.011], [9.821, 0.474, 10.865], [0.676, 6.952, 10.812], [5.177, 0.056, 7.056], [10.236, 8.836, 7.442], [8.065, 0.122, 8.755], [3.863, 4.946, 12.452], [2.034, 0.004, 10.612], [7.381, 2.294, 11.732], [1.141, 4.42, 7.835], [4.697, 5.555, 5.875], [3.992, 4.832, 14.161], [7.804, 0.95, 12.561], [2.021, 5.082, 5.47], [1.091, 3.98, 6.269], [0.622, 8.491, 11.223], [5.972, 9.701, 14.892], [6.965, 6.523, 7.018], [9.028, 9.94, 9.881], [6.163, 5.566, 9.535], [1.032, 6.576, 9.292], [5.476, 10.496, 8.619], [7.601, 6.471, 9.34], [4.266, 1.364, 6.656], [8.49, 2.088, 7.026], [3.159, 6.142, 6.001], [2.283, 10.496, 5.685], [5.145, 0.753, 10.071], [1.852, 6.406, 11.765], [0.986, 2.349, 10.247], [5.245, 6.719, 10.226], [9.384, 10.019, 6.646], [2.674, 8.983, 6.199], [4.204, 9.258, 6.776], [2.622, 1.268, 6.669], [8.585, 3.684, 6.682], [8.774, 4.814, 7.862], [2.877, 6.382, 7.588], [2.225, 1.357, 9.793], [6.706, 0.15, 6.449], [2.934, 7.616, 5.317], [1.292, 8.655, 7.03], [5.411, 8.32, 15.548], [8.154, 0.487, 7.177], [1.854, 2.555, 6.09], [8.224, 9.101, 11.01], [2.684, 4.712, 10.0], [7.88, 1.236, 17.42], [1.497, 3.996, 12.57], [9.471, 7.399, 7.249], [2.422, 4.904, 11.64], [7.084, 4.106, 6.091], [5.215, 7.741, 12.48], [10.1, 2.088, 11.113], [6.266, 1.744, 10.656], [2.946, 9.062, 12.532], [10.009, 3.853, 5.836], [5.543, 4.683, 8.239], [0.703, 10.261, 12.995], [9.742, 6.329, 11.185], [9.022, 6.415, 12.623], [4.875, 7.054, 17.873], [1.613, 9.583, 11.825], [2.164, 1.002, 8.228], [4.556, 9.196, 12.423], [2.068, 5.464, 8.651], [8.666, 2.774, 10.754], [3.798, 1.7, 10.052], [7.033, 3.322, 12.921], [8.352, 6.4, 7.881], [6.032, 5.204, 6.765], [10.206, 9.215, 9.022], [9.502, 3.274, 22.038], [1.996, 10.134, 21.42], [9.463, 1.393, 19.97], [7.291, 6.465, 18.405], [9.384, 5.044, 13.44], [7.457, 9.338, 14.234], [3.439, 8.534, 21.868], [6.822, 10.02, 19.152], [5.887, 0.406, 15.947], [0.217, 7.289, 18.589], [10.081, 8.618, 23.683], [5.989, 3.495, 20.759], [2.027, 1.539, 23.345], [3.208, 1.498, 21.682], [7.562, 4.55, 14.402], [5.165, 5.584, 20.741], [8.89, 9.911, 12.905], [4.256, 3.316, 21.834], [8.814, 1.355, 21.834], [0.524, 0.096, 19.715], [4.887, 1.539, 20.065], [6.938, 4.69, 22.579], [6.019, 0.099, 20.919], [3.519, 3.41, 14.709], [9.893, 6.968, 21.797], [7.34, 7.681, 23.61], [6.064, 6.554, 22.658], [1.839, 1.627, 19.959], [10.007, 10.109, 21.543], [1.632, 3.49, 21.545], [2.108, 8.586, 23.498], [6.909, 1.943, 21.525], [7.854, 8.683, 16.832], [0.753, 6.86, 23.258], [1.85, 6.75, 21.56], [6.07, 3.329, 18.709], [5.791, 7.145, 19.718], [2.89, 4.534, 19.619], [2.019, 4.965, 23.568], [5.576, 1.103, 17.776], [2.011, 6.812, 17.452], [2.403, 0.253, 15.766], [7.667, 4.436, 18.201], [6.745, 4.828, 16.386], [8.847, 5.178, 21.799], [3.743, 7.958, 19.914], [1.189, 3.689, 19.42], [5.561, 5.264, 14.074], [3.318, 8.438, 18.055], [3.15, 5.11, 21.859], [0.639, 3.322, 23.239], [3.249, 6.029, 14.949], [8.51, 8.477, 22.205], [10.023, 1.357, 23.526], [6.452, 6.932, 16.53], [7.83, 4.374, 20.212], [9.417, 3.622, 17.96], [7.506, 10.271, 22.202], [2.587, 2.231, 16.058], [10.043, 5.148, 23.579], [1.492, 8.914, 18.853], [5.524, 8.326, 21.421], [7.5, 6.94, 21.116], [9.428, 8.819, 19.205], [4.069, 6.701, 22.92], [4.435, 10.458, 22.106], [0.67, 2.151, 15.127], [10.228, 0.316, 17.716], [9.763, 2.139, 16.757], [4.303, 10.091, 18.07], [0.103, 5.494, 19.473], [0.815, 10.207, 23.132], [0.833, 4.93, 15.212], [9.767, 9.909, 15.047], [8.432, 10.03, 18.054], [7.932, 6.628, 15.142], [7.421, 6.24, 12.548], [10.212, 2.285, 12.695], [1.61, 6.457, 15.669], [9.43, 7.799, 13.398], [5.656, 5.967, 12.06], [1.315, 2.834, 17.534], [5.03, 10.134, 13.631], [10.11, 7.261, 16.655], [6.248, 4.622, 10.826], [0.17, 3.579, 13.954], [8.885, 3.238, 15.201], [1.107, 9.916, 14.823], [1.435, 8.189, 14.928], [6.39, 8.331, 10.464], [9.008, 8.095, 15.41], [4.122, 2.335, 17.277], [4.17, 3.867, 18.36]]}, "structure_after_r2SCAN": {"cell_angstrom": [10.5, 10.5, 29.0], "elements": "O O Si Si Si O O O Si O O Si O O Si O Si O Si Si O O O O O Si O Si O O O O Si O Si Si O O Si O O O O Si O O O O O O Si O O Si O O O O O O Si O Si O Si Si O O O Si Si O O O O O O O Hf O O Hf O Hf O Hf Hf O Hf O Hf Hf O O Hf O O O Hf O O O O O O Hf O O Hf O O Hf O O Hf O Hf O Hf O Hf Hf Hf O Hf O Hf O O O Hf O O O O O O O O O Hf O O Hf O O Ti O O O Ti O Ti O O O O Ti O Ti O Li Ti O Li", "tags": "111000111001100110111010000111100000001000100111101011110011111010111000221111211121221112211211222122211221112111112111122122111212121122111112111111111111111111111", "positions_angstrom": [[5.098, 9.942, 11.042], [9.913, 0.451, 10.813], [0.737, 6.933, 10.802], [5.177, 0.056, 7.056], [10.236, 8.836, 7.442], [8.065, 0.122, 8.755], [4.005, 4.978, 12.395], [2.168, 0.012, 10.64], [7.483, 2.237, 11.702], [1.141, 4.42, 7.835], [4.697, 5.555, 5.875], [4.157, 4.847, 14.095], [7.926, 0.905, 12.517], [2.021, 5.082, 5.47], [1.091, 3.98, 6.269], [0.744, 8.478, 11.171], [6.128, 9.684, 14.85], [6.965, 6.523, 7.018], [9.044, 9.942, 9.878], [6.174, 5.567, 9.527], [1.069, 6.586, 9.278], [5.476, 10.496, 8.619], [7.602, 6.494, 9.33], [4.266, 1.364, 6.656], [8.49, 2.088, 7.026], [3.159, 6.142, 6.001], [2.283, 10.496, 5.685], [5.207, 0.757, 10.071], [1.863, 6.324, 11.78], [1.066, 2.344, 10.223], [5.264, 6.695, 10.244], [9.384, 10.019, 6.646], [2.674, 8.983, 6.199], [4.204, 9.258, 6.776], [2.622, 1.268, 6.669], [8.585, 3.684, 6.682], [8.774, 4.814, 7.862], [2.877, 6.382, 7.588], [2.302, 1.353, 9.792], [6.706, 0.15, 6.449], [2.934, 7.616, 5.317], [1.292, 8.655, 7.03], [5.63, 8.356, 15.687], [8.154, 0.487, 7.177], [1.854, 2.555, 6.09], [8.273, 9.075, 10.995], [2.749, 4.716, 9.966], [8.28, 0.962, 17.544], [1.721, 3.88, 12.558], [9.471, 7.399, 7.249], [2.539, 4.871, 11.614], [7.084, 4.106, 6.091], [5.478, 7.754, 12.454], [10.195, 2.044, 11.088], [6.358, 1.738, 10.618], [3.09, 8.876, 12.429], [10.009, 3.853, 5.836], [5.543, 4.683, 8.239], [0.918, 10.199, 13.008], [9.79, 6.314, 11.113], [9.198, 6.329, 12.609], [5.41, 6.826, 17.763], [1.766, 9.521, 11.803], [2.164, 1.002, 8.228], [4.685, 9.148, 12.414], [2.068, 5.464, 8.651], [8.77, 2.757, 10.757], [3.874, 1.722, 10.023], [7.12, 3.25, 12.899], [8.352, 6.4, 7.881], [6.032, 5.204, 6.765], [10.206, 9.215, 9.022], [10.215, 3.149, 21.84], [2.709, 10.01, 21.221], [10.311, 1.383, 19.806], [7.881, 6.43, 18.156], [9.643, 4.932, 13.347], [7.483, 9.219, 14.054], [4.152, 8.41, 21.67], [7.356, 9.328, 19.096], [6.284, 0.468, 15.79], [0.816, 7.078, 18.637], [10.793, 8.494, 23.484], [6.706, 3.427, 20.592], [2.74, 1.415, 23.146], [3.92, 1.374, 21.483], [7.814, 4.427, 14.325], [5.86, 5.522, 20.57], [8.95, 9.827, 12.922], [4.969, 3.192, 21.636], [9.526, 1.231, 21.635], [1.248, -0.023, 19.528], [5.577, 1.287, 19.808], [7.65, 4.566, 22.38], [6.718, -0.107, 20.722], [3.716, 3.424, 14.66], [10.606, 6.844, 21.599], [8.052, 7.557, 23.411], [6.777, 6.43, 22.459], [2.607, 1.476, 19.769], [10.72, 9.985, 21.345], [2.344, 3.366, 21.346], [2.82, 8.462, 23.3], [7.643, 1.792, 21.175], [8.365, 8.541, 16.648], [1.466, 6.736, 23.06], [2.563, 6.626, 21.361], [6.58, 3.295, 18.545], [6.492, 7.159, 19.508], [3.503, 4.428, 19.395], [2.732, 4.841, 23.369], [5.927, 1.126, 17.653], [2.493, 6.625, 17.362], [2.719, 0.113, 15.63], [8.15, 4.418, 18.004], [7.055, 4.774, 16.246], [9.559, 5.054, 21.601], [4.435, 7.985, 19.699], [1.841, 3.504, 19.314], [5.735, 5.265, 14.044], [3.924, 8.298, 17.82], [3.863, 4.986, 21.66], [1.352, 3.198, 23.04], [3.374, 6.09, 14.767], [9.222, 8.353, 22.006], [10.735, 1.233, 23.328], [6.909, 6.906, 16.355], [8.475, 4.301, 19.981], [9.814, 3.531, 17.678], [8.219, 10.147, 22.004], [2.922, 2.092, 15.963], [10.756, 5.024, 23.381], [2.091, 8.744, 18.687], [6.236, 8.202, 21.222], [8.218, 6.817, 20.931], [10.012, 8.618, 19.144], [4.781, 6.577, 22.721], [5.147, 10.334, 21.908], [0.959, 1.923, 15.039], [10.701, 0.061, 17.537], [10.091, 1.923, 16.694], [4.73, 10.05, 17.844], [0.659, 5.231, 19.495], [1.527, 10.083, 22.934], [1.094, 4.757, 15.234], [9.85, 9.895, 14.972], [8.943, 9.721, 17.973], [8.462, 6.488, 15.108], [7.604, 6.114, 12.625], [10.374, 2.192, 12.666], [1.793, 6.326, 15.675], [9.666, 7.728, 13.318], [5.818, 5.943, 12.072], [1.669, 2.558, 17.451], [5.029, 10.054, 13.694], [10.515, 6.924, 16.789], [6.362, 4.63, 10.816], [0.384, 3.439, 13.925], [9.172, 3.079, 15.079], [1.218, 9.965, 14.84], [1.227, 8.119, 15.004], [6.498, 8.276, 10.505], [9.651, 7.88, 15.379], [4.498, 2.35, 17.123], [4.797, 4.027, 18.055]]}, "run_times": ["melt and quench of 2 cells with the learned potential PET-MAD, 64 runs (165 atoms): 2,270 to 5,485 s each on 4 vCPUs (AMD EPYC, Intel Xeon).", "r²SCAN relaxation, 128 runs (165 atoms): 124 to 843 s each on 16 vCPUs (AMD EPYC, Intel Xeon).", "HSE06 single point, 4 runs (165 atoms): 485 to 1,230 s each on 16 vCPUs (AMD EPYC, Intel Xeon)."]}